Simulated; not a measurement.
{"formula": "BaSn2F6", "space_group": "C2/c", "property": "refractive index and optical absorption", "method": {"name": "r²SCAN by independent particles, moved to HSE06's gap, without excitons, local fields, phonons or spin–orbit coupling", "program": "dft", "known_error": "In our tests on 54 crystals with direct gaps over 1.2 eV, it missed the refractive index measured below the gap by 3% on average, while Abbe numbers were about a quarter too high, and absorption near the edge was often only half the measured."}, "notes": ["The onsets rest on HSE06's gap, which is too narrow in such halides, and leave out excitons, which lower a real edge and so take back part of that error. In our tests on five, that gap lay from 1.5 eV under the measured edge of absorption to 0.3 above it.", "The remaining notes are on the crystal's structure and ground state.", "The gap of a halide in r²SCAN is typically 25 to 35% too narrow, by our tests."], "structure": {"cell": {"a": 11.524, "b": 9.323, "c": 7.519, "beta": 129.46}, "sites": [["Ba", "4e", 0, 0.1535, 0.25], ["Sn", "8f", 0.1652, 0.4007, 0.0291], ["F", "8f", 0.112, 0.0768, 0.6885], ["F", "8f", 0.1938, 0.3906, 0.4365], ["F", "8f", 0.2481, 0.1611, 0.1347]], "relaxed_in": "r²SCAN", "starting_structure": "a calculated one from the Alexandria database"}, "values": {"refractive_index_at_long_wavelengths": 1.79, "electronic_permittivity": 3.21, "refractive_index_at_589_nm": 1.85, "refractive_index_at_589_nm_by_polarisation": {"along a": 1.78, "along b": 1.8, "perpendicular to the ab plane": 1.95}, "birefringence_at_long_wavelengths": 0.137, "birefringence_at_589_nm": 0.177, "abbe_number": 20, "onset_of_direct_absorption_at_1_per_μm_eV": 4.66, "onset_above_band_gap_eV": 0.35, "onset_of_direct_absorption_at_10_per_μm_eV": 4.74, "direct_absorption_at_589_nm_per_μm": 0, "efficiency_of_an_ideal_solar_cell_0.5_μm_thick_by_direct_absorption_percent": 0.0}, "ground_state": {"method": "r²SCAN", "program": "dft", "energy_above_hull_meV_per_atom": 30, "magnetic_order": "none"}, "notes_on_the_results": {"notes": ["Every transition is moved up by 0.57 eV, which makes the least direct gap 4.30 eV, as in HSE06. That is also its band gap.", "The transition across r²SCAN's least direct gap, at Γ, is forbidden or nearly so: its Kane energy 2|p|²/m is under 0.01 eV. The first transition at that point whose mean Kane energy is 1 eV or more lies 0.65 eV higher.", "Direct absorption that is under 1 per μm, but can still matter in a thick piece, begins at the least direct gap of 4.30 eV.", "The polarisations' onsets lie close together: their spread, from where one reaches 1 per μm to where all do, is 0.07 eV.", "Up to 11 eV, the mean ε₂, smoothed by 0.1 eV, has peaks of 7.1 at 5.0 eV, 4.0 at 6.7 eV, 1.9 at 8.1 eV and 1.9 at 9.8 eV.", "The remaining notes are on the crystal's structure and ground state.", "Another structure of this formula, one built by analogy in space group P-1, lies 24 meV per atom below the crystal."]}, "run_times": {"this_property": ["HSE06 single point with band energies (18 atoms, 3×3×3 k-mesh, bands at 4 k-points): 21 s on 16 vCPUs (AMD EPYC).", "r²SCAN single point with independent-particle optics (18 atoms, 60 k-points, 153 bands, k·p interpolation between the k-points): 84 s on 4 vCPUs (Intel Xeon).", "r²SCAN single point with independent-particle optics (18 atoms, 60 k-points, 1 k-point for the optics, 45 empty bands): 37 s on 4 vCPUs (Intel Xeon).", "Together these used 14 vCPU-minutes."]}}